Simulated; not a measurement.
{"material": "amorphous Sc₀.₅Ti₀.₅O₁.₂₇N₀.₃₂ on monolayer WS₂", "family": "amorphous insulators on monolayer channels", "design": {"channel": "WS2", "host": "Ti", "guest": "Sc", "share": 0.5, "nitrogen": 0.2}, "what": "one periodic stack of amorphous Sc₀.₅Ti₀.₅O₁.₂₇N₀.₃₂ and monolayer WS₂, with two interfaces", "formula": "Sc23Ti23W12H8N15O62S24", "method": "A stack is periodic, with one perfect trigonal prismatic sheet of 12 formula units between the two faces of a film of the insulator. The film was melted and quenched alone by the learned potential PET-MAD, with every mass set to 25 u, and four hydrogens on each face, which extra anions balance (two H₂O in an oxide). Restraints kept it within 21 Å, the anions apart, and each hydrogen on an anion near its face. That potential, with D3's dispersion, laid the sheet on the film and set the stack's height. Then r²SCAN+rVV10 relaxed its atoms for up to about eight steps at Γ, and r²SCAN at one other k-point lined up the sheet and the film's middle by the potentials at their atoms. The insulator's edges are medians over 6 cells of the glass alone, which PET-MAD quenched and r²SCAN relaxed. They are from PBE0 with 1/ε∞ of exact exchange, in one snapshot of PET-MAD's zero-point and 300 K vibrations. The sheet is cut from the 2H crystal, as r²SCAN+rVV10 relaxes that. Its edges are the free sheet's in HSE06, each moved as spin–orbit coupling moves r²SCAN's. The code is our DFT code, but for the crystal, the spin–orbit shifts and the glass's ε∞, which are VASP's.", "check_against_measurements": {"summary": "This method failed its check, against 20 barriers for holes by photoemission on MoS₂ and WS₂ of one or more layers. A change of insulator was 1.31 eV off (root mean square), where 0.5 was allowed and predicting no change gives 1.28. The values were 1.0 eV off, and the worst, one each of TiO₂ and ZnO, 2.5 eV. Three changes of channel on silica were 0.95 eV off, against 0.57. Six conduction edges by internal photoemission were from 0.4 eV too low to 1.4 eV too high. These figures are from before hydrogen was tethered to the anions in the melt. The channel's gap, which the barrier for electrons subtracts, is unchecked, as are the density, the permittivity and the bonds.", "properties": {}}, "caveats": ["The barriers rest on the dipoles of the film's faces, which the potential and the assumed amount of hydrogen set, and the standard errors leave that out. The potential feels no long-range field, and nothing keeps a film unpolarised. So a stack's barriers are for the film's middle, between faces whose own can differ by 2 eV. An insulator that is grown on a sheet may meet it quite differently, and its screening of the sheet's gap isn't included.", "A stack has a gap if r²SCAN gives it over 0.3 eV at its one k-point. The others are averaged in, and the mean is unsound if they are the majority.", "By our own rule, a cell is partly crystallised if its cations' strongest Bragg peak is over half a perfect crystal's. Glassy ones have 0.15 to 0.4 of it, and some lie between.", "The hybrid's gaps of these glasses can miss those of real films by about 2 eV either way. Silica's is 9.9 eV against a measured 8.9 (Afanas'ev and Stesmans, 2000).", "The quick quench leaves defects in some films, such as molecules of water, or silicon with under four anions."], "this_stack": {"electron_barrier_ev": 1.012, "hole_barrier_ev": 0.903, "r2scan_gap_at_one_k_point_ev": 2.017}, "mean_of_all_stacks": {"electron_barrier_ev": 0.72, "hole_barrier_ev": 1.196, "percent_with_a_gap": 100.0}, "partly_crystallised": false, "strongest_bragg_peak_of_the_cations": 0.3, "closest_pair_across_without_hydrogen": {"atoms": "S–O", "angstrom": 2.74}, "hydrogens_on_no_anion": 0, "oxygens_with_two_or_more_hydrogens": 0, "quench_ps": 14.4, "structure_from_learned_potential": {"lattice_angstrom": [[10.97, 0.0, 0.0], [-5.485, 9.5, 0.0], [0.0, 0.0, 23.11]], "sites_fractional": [["W", 0.166, 0.6552, 0.0582], ["S", 0.8347, 0.3223, 0.9885], ["S", 0.8322, 0.3192, 0.1226], ["W", 0.331, 0.9859, 0.0558], ["S", 0.9998, 0.6543, 0.9899], ["S", 0.9977, 0.6534, 0.1253], ["W", 0.1653, 0.1534, 0.057], ["S", 0.8319, 0.8202, 0.9901], ["S", 0.8326, 0.8208, 0.1254], ["W", 0.3323, 0.488, 0.0581], ["S", 0.9978, 0.1527, 0.9903], ["S", 0.9996, 0.155, 0.1248], ["W", 0.4989, 0.821, 0.0576], ["S", 0.1676, 0.4903, 0.9909], ["S", 0.1652, 0.4873, 0.1257], ["W", 0.4984, 0.3213, 0.0563], ["S", 0.1637, 0.9867, 0.9885], ["S", 0.1669, 0.9881, 0.1245], ["W", 0.6656, 0.6543, 0.058], ["S", 0.331, 0.3218, 0.9895], ["S", 0.3318, 0.3195, 0.1246], ["W", 0.8317, 0.9868, 0.0578], ["S", 0.4991, 0.6538, 0.9905], ["S", 0.4991, 0.6548, 0.1254], ["W", 0.6667, 0.1534, 0.0552], ["S", 0.3322, 0.819, 0.9894], ["S", 0.333, 0.823, 0.1251], ["W", 0.8329, 0.4877, 0.0569], ["S", 0.4987, 0.1546, 0.9881], ["S", 0.4996, 0.1538, 0.1211], ["W", 0.9991, 0.8206, 0.0575], ["S", 0.6661, 0.4888, 0.9897], ["S", 0.665, 0.4855, 0.1249], ["W", 0.0003, 0.3215, 0.057], ["S", 0.666, 0.9856, 0.9892], ["S", 0.6654, 0.9896, 0.1248], ["Ti", 0.1983, 0.5652, 0.6272], ["Ti", 0.3276, 0.9532, 0.442], ["O", 0.2715, 0.5896, 0.5375], ["Sc", 0.9252, 0.9883, 0.5481], ["Ti", 0.6534, 0.2456, 0.7526], ["N", 0.1942, 0.7424, 0.4209], ["O", 0.9363, 0.7031, 0.3845], ["Ti", 0.8925, 0.502, 0.5352], ["N", 0.3604, 0.2526, 0.7091], ["Sc", 0.7405, 0.5289, 0.3851], ["O", 0.0068, 0.4981, 0.619], ["Sc", 0.6183, 0.7479, 0.6684], ["Ti", 0.1542, 0.6966, 0.7793], ["Sc", 0.0033, 0.789, 0.4645], ["O", 0.9686, 0.0651, 0.8259], ["Sc", 0.1808, 0.2506, 0.8244], ["O", 0.0489, 0.7959, 0.6381], ["O", 0.5228, 0.6389, 0.5961], ["N", 0.7987, 0.9337, 0.7122], ["N", 0.9658, 0.3865, 0.5043], ["O", 0.3526, 0.8858, 0.5141], ["O", 0.8786, 0.9269, 0.3432], ["O", 0.0976, 0.9611, 0.5275], ["Sc", 0.2755, 0.3269, 0.2813], ["Sc", 0.9292, 0.3407, 0.2999], ["N", 0.6495, 0.4116, 0.792], ["N", 0.1657, 0.4563, 0.4248], ["O", 0.635, 0.2159, 0.5678], ["O", 0.1221, 0.5126, 0.8078], ["N", 0.4961, 0.1724, 0.2566], ["O", 0.1319, 0.3865, 0.2877], ["Sc", 0.0457, 0.9236, 0.8288], ["N", 0.0463, 0.6717, 0.5223], ["O", 0.381, 0.4301, 0.8117], ["O", 0.6387, 0.65, 0.3816], ["Ti", 0.109, 0.7333, 0.3502], ["N", 0.8795, 0.2275, 0.376], ["O", 0.3883, 0.5038, 0.346], ["Ti", 0.6717, 0.146, 0.3852], ["Sc", 0.6785, 0.8158, 0.4394], ["O", 0.0975, 0.1637, 0.4146], ["O", 0.6028, 0.9075, 0.4988], ["O", 0.8267, 0.8068, 0.4909], ["O", 0.1782, 0.9149, 0.3108], ["Sc", 0.8432, 0.623, 0.7818], ["Ti", 0.4252, 0.9199, 0.6652], ["O", 0.2999, 0.7671, 0.6173], ["Sc", 0.2874, 0.056, 0.7436], ["O", 0.6294, 0.7785, 0.2733], ["Ti", 0.1483, 0.5752, 0.4766], ["O", 0.2368, 0.0952, 0.8249], ["O", 0.7944, 0.5497, 0.5966], ["O", 0.7109, 0.325, 0.3461], ["O", 0.5741, 0.9049, 0.6253], ["O", 0.8236, 0.1043, 0.5814], ["O", 0.9565, 0.2489, 0.6686], ["Ti", 0.7138, 0.0961, 0.5129], ["O", 0.8096, 0.3677, 0.2381], ["O", 0.6578, 0.3197, 0.6818], ["O", 0.1599, 0.9711, 0.4227], ["O", 0.3416, 0.7454, 0.8192], ["O", 0.4929, 0.357, 0.5724], ["O", 0.1462, 0.3186, 0.7502], ["O", 0.5466, 0.3912, 0.4166], ["O", 0.6465, 0.9443, 0.3756], ["O", 0.0398, 0.056, 0.6328], ["Ti", 0.5615, 0.5966, 0.2973], ["Ti", 0.1963, 0.1434, 0.4768], ["O", 0.1212, 0.3409, 0.8824], ["N", 0.6622, 0.1894, 0.4584], ["N", 0.5252, 0.6224, 0.4846], ["Sc", 0.1694, 0.2441, 0.6756], ["O", 0.4509, 0.4737, 0.2433], ["Ti", 0.4529, 0.49, 0.4251], ["Ti", 0.3626, 0.0713, 0.3164], ["Sc", 0.0887, 0.0332, 0.3469], ["O", 0.4826, 0.095, 0.8011], ["Ti", 0.7431, 0.9434, 0.312], ["Sc", 0.6971, 0.6452, 0.5484], ["N", 0.3791, 0.044, 0.6331], ["N", 0.2147, 0.4042, 0.6178], ["O", 0.9724, 0.5702, 0.7309], ["O", 0.7598, 0.5113, 0.4854], ["Ti", 0.6626, 0.3505, 0.2726], ["Ti", 0.4848, 0.9004, 0.7845], ["O", 0.2117, 0.5798, 0.7068], ["O", 0.2989, 0.8715, 0.7352], ["O", 0.2973, 0.7444, 0.3124], ["Ti", 0.4814, 0.4082, 0.7531], ["Sc", 0.0072, 0.2951, 0.5783], ["Ti", 0.9226, 0.6192, 0.6558], ["Ti", 0.8, 0.9382, 0.7949], ["O", 0.6441, 0.9412, 0.8237], ["Ti", 0.9416, 0.8974, 0.675], ["Sc", 0.347, 0.5813, 0.7676], ["O", 0.8009, 0.8178, 0.6071], ["O", 0.1094, 0.1249, 0.2635], ["Sc", 0.2107, 0.8839, 0.573], ["Ti", 0.5263, 0.2395, 0.6202], ["Ti", 0.9992, 0.2673, 0.4372], ["O", 0.8514, 0.0774, 0.4753], ["O", 0.0912, 0.1959, 0.5278], ["O", 0.5857, 0.0556, 0.7158], ["O", 0.8205, 0.6812, 0.7014], ["O", 0.4883, 0.7835, 0.7283], ["O", 0.7997, 0.1085, 0.2646], ["N", 0.4488, 0.0318, 0.3775], ["O", 0.8175, 0.2667, 0.7688], ["Sc", 0.2216, 0.5461, 0.3443], ["Sc", 0.7624, 0.0782, 0.6666], ["Sc", 0.3709, 0.4593, 0.5524], ["O", 0.5059, 0.5652, 0.7174], ["O", 0.3056, 0.1955, 0.3363], ["O", 0.689, 0.5283, 0.2966], ["Sc", 0.0093, 0.3901, 0.7334], ["O", 0.3323, 0.3435, 0.4777], ["Sc", 0.5579, 0.2946, 0.4915], ["N", 0.048, 0.738, 0.8226], ["O", 0.3625, 0.1235, 0.4857], ["O", 0.8199, 0.7872, 0.8144], ["O", 0.0329, 0.5489, 0.3277], ["Sc", 0.4542, 0.7794, 0.5515], ["O", 0.0715, 0.9535, 0.7374], ["H", 0.4812, 0.1331, 0.2155], ["H", 0.3783, 0.8228, 0.3304], ["H", 0.0329, 0.1071, 0.238], ["H", 0.7485, 0.0979, 0.2291], ["H", 0.4527, 0.1151, 0.8374], ["H", 0.1148, 0.4644, 0.8457], ["H", 0.0338, 0.2837, 0.9025], ["H", 0.6282, 0.3968, 0.8355]]}, "structure_after_r2scan": {"lattice_angstrom": [[10.97, 0.0, 0.0], [-5.485, 9.5, 0.0], [0.0, 0.0, 23.11]], "sites_fractional": [["W", 0.0883, 0.6301, 0.0422], ["S", 0.7557, 0.2959, 0.9729], ["S", 0.7539, 0.2945, 0.1087], ["W", 0.2552, 0.9619, 0.0401], ["S", 0.9216, 0.6281, 0.9734], ["S", 0.9205, 0.6293, 0.1095], ["W", 0.0887, 0.1292, 0.0405], ["S", 0.7536, 0.7952, 0.9731], ["S", 0.7549, 0.7954, 0.1092], ["W", 0.255, 0.4626, 0.0415], ["S", 0.9206, 0.1291, 0.9737], ["S", 0.9225, 0.1291, 0.109], ["W", 0.4214, 0.7953, 0.0413], ["S", 0.0887, 0.4656, 0.9747], ["S", 0.0885, 0.4626, 0.11], ["W", 0.4224, 0.2954, 0.0413], ["S", 0.0869, 0.9611, 0.9719], ["S", 0.0885, 0.9621, 0.108], ["W", 0.588, 0.6287, 0.0413], ["S", 0.2574, 0.2967, 0.9737], ["S", 0.2549, 0.2949, 0.1091], ["W", 0.7546, 0.9619, 0.0413], ["S", 0.4212, 0.6285, 0.9732], ["S", 0.4218, 0.629, 0.1094], ["W", 0.5885, 0.1285, 0.0406], ["S", 0.2547, 0.7942, 0.973], ["S", 0.2559, 0.7975, 0.1093], ["W", 0.755, 0.4621, 0.0413], ["S", 0.4227, 0.1295, 0.9725], ["S", 0.4211, 0.1275, 0.1084], ["W", 0.9205, 0.7949, 0.0408], ["S", 0.5886, 0.4623, 0.9732], ["S", 0.5887, 0.462, 0.1094], ["W", 0.9221, 0.2966, 0.0415], ["S", 0.5879, 0.9613, 0.9731], ["S", 0.5883, 0.9624, 0.1092], ["Ti", 0.2192, 0.5743, 0.6304], ["Ti", 0.3526, 0.967, 0.4462], ["O", 0.2956, 0.5995, 0.5411], ["Sc", 0.9509, 0.9926, 0.5547], ["Ti", 0.6735, 0.2519, 0.7586], ["N", 0.2114, 0.7534, 0.4264], ["O", 0.9571, 0.7129, 0.3886], ["Ti", 0.9166, 0.5094, 0.5415], ["N", 0.3714, 0.257, 0.7219], ["Sc", 0.7634, 0.5361, 0.3863], ["O", 0.0253, 0.5012, 0.6247], ["Sc", 0.6389, 0.7514, 0.6736], ["Ti", 0.1751, 0.7047, 0.7846], ["Sc", 0.0294, 0.7964, 0.469], ["O", 0.9897, 0.0724, 0.828], ["Sc", 0.2027, 0.257, 0.8262], ["O", 0.0705, 0.803, 0.6438], ["O", 0.5451, 0.6483, 0.5997], ["N", 0.8197, 0.9389, 0.7173], ["N", 0.9888, 0.3933, 0.5088], ["O", 0.3769, 0.8961, 0.5182], ["O", 0.8924, 0.9311, 0.3585], ["O", 0.1243, 0.9689, 0.5323], ["Sc", 0.2934, 0.3336, 0.2873], ["Sc", 0.9489, 0.349, 0.303], ["N", 0.6699, 0.4185, 0.799], ["N", 0.1836, 0.4671, 0.4279], ["O", 0.6653, 0.2293, 0.5719], ["O", 0.1393, 0.5221, 0.8114], ["N", 0.5149, 0.1715, 0.2556], ["O", 0.152, 0.3968, 0.2911], ["Sc", 0.063, 0.9299, 0.8382], ["N", 0.07, 0.6792, 0.5288], ["O", 0.3997, 0.4408, 0.8194], ["O", 0.6609, 0.6544, 0.3836], ["Ti", 0.1289, 0.7413, 0.3545], ["N", 0.8998, 0.2332, 0.3791], ["O", 0.4086, 0.5099, 0.3495], ["Ti", 0.6926, 0.1525, 0.3884], ["Sc", 0.7128, 0.8286, 0.4414], ["O", 0.1245, 0.1783, 0.4182], ["O", 0.6299, 0.9105, 0.503], ["O", 0.8537, 0.8158, 0.4958], ["O", 0.1922, 0.9205, 0.3143], ["Sc", 0.8645, 0.6301, 0.7881], ["Ti", 0.4481, 0.9287, 0.671], ["O", 0.3247, 0.7776, 0.6215], ["Sc", 0.3056, 0.0601, 0.7529], ["O", 0.6587, 0.7863, 0.2775], ["Ti", 0.1704, 0.5859, 0.4811], ["O", 0.2539, 0.0995, 0.8336], ["O", 0.8147, 0.5554, 0.602], ["O", 0.7326, 0.3276, 0.3469], ["O", 0.597, 0.9125, 0.6305], ["O", 0.8473, 0.1093, 0.5852], ["O", 0.9787, 0.2525, 0.6737], ["Ti", 0.7407, 0.1001, 0.5157], ["O", 0.828, 0.3677, 0.238], ["O", 0.6728, 0.3273, 0.6885], ["O", 0.1836, 0.9836, 0.4273], ["O", 0.3625, 0.7519, 0.824], ["O", 0.5147, 0.3638, 0.576], ["O", 0.1729, 0.3395, 0.754], ["O", 0.5735, 0.3978, 0.4204], ["O", 0.6633, 0.9513, 0.3774], ["O", 0.0631, 0.0625, 0.6385], ["Ti", 0.5814, 0.6007, 0.2997], ["Ti", 0.221, 0.1541, 0.4807], ["O", 0.1091, 0.3327, 0.878], ["N", 0.6785, 0.1884, 0.4622], ["N", 0.5561, 0.6283, 0.488], ["Sc", 0.1899, 0.2532, 0.6809], ["O", 0.4659, 0.4783, 0.2462], ["Ti", 0.4813, 0.4991, 0.4286], ["Ti", 0.3796, 0.072, 0.3172], ["Sc", 0.1061, 0.0393, 0.3533], ["O", 0.5042, 0.1012, 0.8075], ["Ti", 0.7674, 0.9497, 0.3173], ["Sc", 0.7214, 0.6544, 0.5527], ["N", 0.4059, 0.0552, 0.6376], ["N", 0.2394, 0.4156, 0.6227], ["O", 0.9923, 0.5801, 0.7361], ["O", 0.785, 0.5173, 0.4906], ["Ti", 0.6813, 0.3497, 0.2735], ["Ti", 0.5076, 0.9055, 0.7897], ["O", 0.2309, 0.5917, 0.7099], ["O", 0.3224, 0.8803, 0.7403], ["O", 0.3197, 0.7559, 0.3173], ["Ti", 0.5004, 0.416, 0.7612], ["Sc", 0.0297, 0.3009, 0.5823], ["Ti", 0.9411, 0.627, 0.6618], ["Ti", 0.8196, 0.9415, 0.7996], ["O", 0.6667, 0.948, 0.8292], ["Ti", 0.9658, 0.9047, 0.6816], ["Sc", 0.3617, 0.5846, 0.7715], ["O", 0.8243, 0.8244, 0.6122], ["O", 0.1153, 0.1333, 0.2729], ["Sc", 0.2344, 0.8924, 0.5786], ["Ti", 0.554, 0.2492, 0.6233], ["Ti", 0.0224, 0.2781, 0.4399], ["O", 0.8756, 0.0825, 0.4776], ["O", 0.1155, 0.2029, 0.5332], ["O", 0.6093, 0.0622, 0.7213], ["O", 0.8392, 0.6884, 0.7074], ["O", 0.5092, 0.7889, 0.7332], ["O", 0.8381, 0.1159, 0.2678], ["N", 0.4669, 0.0385, 0.3798], ["O", 0.8404, 0.2789, 0.7736], ["Sc", 0.2436, 0.556, 0.347], ["Sc", 0.784, 0.0826, 0.6709], ["Sc", 0.3946, 0.4678, 0.556], ["O", 0.5226, 0.569, 0.7225], ["O", 0.3291, 0.1997, 0.3378], ["O", 0.7043, 0.527, 0.2985], ["Sc", 0.0292, 0.4018, 0.7354], ["O", 0.3549, 0.3543, 0.4806], ["Sc", 0.5862, 0.3054, 0.4958], ["N", 0.0704, 0.7475, 0.8284], ["O", 0.3881, 0.1364, 0.4887], ["O", 0.8399, 0.7917, 0.8212], ["O", 0.0522, 0.5571, 0.3313], ["Sc", 0.4786, 0.7902, 0.5567], ["O", 0.0908, 0.9586, 0.7443], ["H", 0.5162, 0.1201, 0.2191], ["H", 0.3999, 0.832, 0.3369], ["H", 0.0336, 0.1342, 0.2577], ["H", 0.7997, 0.108, 0.2294], ["H", 0.4766, 0.1222, 0.8444], ["H", 0.1227, 0.4574, 0.846], ["H", 0.0099, 0.2641, 0.8798], ["H", 0.6505, 0.4046, 0.8428]]}, "definitions": "The barrier for holes is the channel's valence edge less the insulator's, and that for electrons is the insulator's conduction edge less the channel's. By our own rule, the glass's valence edge passes over one filled level for every 20 anions, which in oxides usually puts it 0.2 to 0.7 eV under the highest, and with nitrogen can put it further. Its conduction edge passes over up to as many empty levels that are spread over fewer than ten atoms.", "run_times": ["r²SCAN and HSE06 on the channel in our DFT code, 2 runs (3 to 12 atoms): 22 to 28 s each on 16 vCPUs (AMD EPYC, Intel Xeon).", "melt, quench and vibrations of the glass with PET-MAD, 6 runs (109 atoms): 969 to 2,517 s each on 4 vCPUs (AMD EPYC, Intel Xeon).", "r²SCAN relaxation of the glass in our DFT code, 6 runs (109 atoms): 212 to 484 s each on 16 vCPUs (AMD EPYC).", "levels of the glass in our DFT code, once with HSE06 and twice with dielectric-dependent PBE0, 6 runs (109 atoms): 294 to 658 s each on 16 vCPUs (AMD EPYC, Intel Xeon).", "melt and quench of the film with PET-MAD, 16 runs (131 atoms): 797 to 1,098 s each on 4 vCPUs (Intel Xeon).", "relaxation of the sheet on the film with PET-MAD and D3, 16 runs (167 atoms): 340 to 648 s each on 4 vCPUs (AMD EPYC, Intel Xeon).", "r²SCAN+rVV10 relaxation of the stack in our DFT code, 16 runs (167 atoms): 54 to 185 s each on 16 vCPUs (AMD EPYC, Intel Xeon)."]}